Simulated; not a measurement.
{"formula": "Dy2Cr2C3", "space_group": "C2/m", "property": "orbital make-up of the electronic states", "method": {"name": "r²SCAN, with Löwdin's projections of the states", "program": "our DFT code", "known_error": "In our tests on 61 crystals, our DFT code and VASP agreed within 0.05 eV on a centre and 1 point on a share nine times in ten, but another choice of orbitals often changes a share by 10 to 60% of itself, and typically moves a centre by 0.1 eV, or by 0.3 for an early metal's d and 0.7 for a metal's p."}, "notes": ["Our DFT code projects the states on free atoms' orbitals, made orthogonal by Löwdin's method, and our own script averages over energy, so counts and shares are approximate.", "A shell's centre is the mean energy of the middle 80% of its filled states, over all its element's atoms, and its marks are the means around their 10% and 90% points. Its count includes its share of the bonds, so a formally empty shell has one too.", "Energies are from the Fermi level, and states are counted down to −17 eV. A shell may have gaps between its marks, so its centre is a mean and needn't be a level. Weight in a distant band can pull a mark far out, and the centre too.", "Densities of states are of both spins, and are converged to about 5%, except beside narrow peaks and in dips. Those at the Fermi level are averaged over about 0.1 eV, so beside a steep edge they take in its tail.", "The rest of the states lies in shells that aren't named, such as most elements' outer s, or in no orbital, as between the atoms. Most metals' empty p shells aren't projected on, so their neighbours' counts and shares take in part of that weight.", "The d shell of Dy is wide enough to take in part of the neighbours' states, so its weight in the filled states and at the Fermi level can be too high.", "The remaining notes are on the crystal's structure and ground state.", "Dy is calculated as trivalent, with its 4f electrons held in the core, so their moment and levels are left out. Its PAW file is pslibrary's, regenerated with an added f projector that was set by agreement with VASP.", "r²SCAN can give a metal moments that are too large, or that the real one lacks, and can choose the wrong order."], "structure": {"cell": {"a": 10.382, "b": 3.387, "c": 5.54, "beta": 105.72}, "sites": [["Dy", "4i", 0.3944, 0, 0.6828], ["Cr", "4i", 0.1563, 0, 0.8901], ["C", "2a", 0, 0, 0], ["C", "4i", 0.2869, 0, 0.2287]], "relaxed_in": "r²SCAN", "starting_structure": "a calculated one from the Materials Project"}, "values": {"filled_shells": {"Dy 5d": {"electrons_per_atom": 2.0, "centre_eV": null, "lower_mark_eV": null, "upper_mark_eV": -0.5}, "Cr 3d": {"electrons_per_atom": 5.0, "centre_eV": -2.76, "lower_mark_eV": -6.5, "upper_mark_eV": -0.5}, "C 2p": {"electrons_per_atom": 3.2, "centre_eV": -3.6, "lower_mark_eV": -5.0, "upper_mark_eV": -2.0}}, "states_at_the_fermi_level_per_eV_per_atom": 0.41, "mean_states_per_eV_per_atom_in_ranges_from_the_fermi_level": {"−1.5 to 0 eV": 0.57, "−0.3 to 0 eV": 0.45, "0 to 0.3 eV": 0.55, "0 to 1.5 eV": 0.55}, "shares_at_the_fermi_level_percent": {"Cr 3d": 65, "Dy 5d": 22, "C 2p": 9, "the rest": 4}, "states_at_the_fermi_level_per_eV_per_atom_of_its_element": {"Dy 5d": 0.31, "Cr 3d": 0.93, "C 2p": 0.082}}, "ground_state": {"method": "r²SCAN", "program": "our DFT code", "energy_above_hull_meV_per_atom": 0, "magnetic_order_without_4f_moments": "antiferromagnetic"}, "notes_on_the_results": {"notes": ["Part of Dy 5d lies far down, among the s bands, which pull its lower mark down to −9.9 eV, and can pull its centre too, which comes out at −3.30 eV, so neither is given as a value.", "Within 1.5 eV of the Fermi level the density of states, per eV and atom and averaged over about 0.1 eV, is highest (0.89) at −1.25 eV. It stays above half of that from −1.43 to −0.53 eV. Within 1.5 eV of the Fermi level it is lowest (0.24) at the lower end of that range."]}, "run_times": {"this_property": ["Our DFT code, r²SCAN single point with density of states (14 atoms, 308 k-points, 1,596-point k-mesh for the density of states, spin-polarised): 1.7 min on 16 vCPUs (AMD EPYC)."]}}